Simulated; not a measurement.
{"formula": "MgZnO2", "space_group": "P3m1", "property": "point defect", "of": {"defect": "N on O's site", "site": ["O", "1a", 0, 0, 0.6131]}, "method": {"name": "r²SCAN supercell at one k-point, searched from several starting structures in PBEsol, corrected for its size, and set against HSE06's band edges", "program": "VASP 6.6.1, with our DFT code for the band edges and the permittivity, and pydefect 0.10.1 for the correction", "known_error": "Twenty-four acceptors' levels were 0.26 eV from measured ones on average, and mostly too deep; formation energies were 0.5 eV off for Schottky and Frenkel pairs, nearly all in halides, and a like calculation of neutral oxygen vacancies was 0.8 eV off."}, "notes": ["The remaining notes are on the crystal's structure and ground state.", "The gap of an oxide of Zn, Cd, In or tetravalent Sn in r²SCAN is often half the real one."], "caution": "Some of these results are doubtful; see the notes after them.", "values": {"host_band_gap_eV": 3.54, "stable_charges": [1, 0, -1], "transition_levels": [{"charges": "+1/0", "above_valence_band_eV": 0.92, "below_conduction_band_eV": 2.62}, {"charges": "0/-1", "above_valence_band_eV": 2.12, "below_conduction_band_eV": 1.41}], "formation_energy_with_fermi_level_at_valence_band_top_eV": {"+1": 1.71, "0": 2.62, "-1": 4.75}, "formation_energy_with_fermi_level_in_mid_gap_eV": 2.62, "growth_for_these_energies": {"favours_the_defect": "most", "chemical_potentials_from_elements_at_0_K_eV": {"N": -1.03, "O": -3.27}, "in_equilibrium_with": ["the phases into which the crystal would decompose, in its place", "N₂ gas at 1000 K and 1 bar", "elemental Zn", "solid MgO from the Materials Project"]}, "unpaired_electrons": {"+1": 2, "0": 1, "-1": 0}, "capture_of_a_carrier": {"charge_before": -1, "captures": "hole", "zero_phonon_line_eV": 2.13, "relaxation_energy_eV": 0.65, "mean_phonon_energy_meV": 52, "huang_rhys_factor": 12.5, "classical_barrier_to_nonradiative_capture_eV": 0.83, "emission_peak_if_radiative_eV": 1.47, "emission_width_at_300_K_eV": 0.5}}, "structure": {"cell": {"a": 3.261, "c": 5.128}, "sites": [["Mg", "1a", 0, 0, 0], ["Zn", "1b", "1/3", "2/3", 0.4939], ["O", "1a", 0, 0, 0.6131], ["O", "1b", "1/3", "2/3", 0.1078]], "relaxed_in": "r²SCAN", "starting_structure": "a calculated one from the Materials Project"}, "ground_state": {"method": "r²SCAN", "program": "our DFT code", "energy_above_hull_meV_per_atom": 53, "magnetic_order": "none"}, "notes_on_the_results": {"notes": ["Charges from +1 to −1 were calculated, in a supercell of 72 atoms whose images lie 9.8 Å apart. There, at one mean-value k-point, away from Γ, VASP relaxed eight defect structures with PBEsol, and then, with r²SCAN, the best at each charge that the defect held. A relaxation stops, often at its first step in the second functional, once it is predicted to gain under 4 meV more in the first or 8 meV in the second, and that gain is counted. One that runs out of steps may have up to 50 meV left. The size correction (after Kumagai and Oba) uses a static permittivity of 7.0 to 7.5 by axis. Of two sites it is on the one that is lowest at a charge of −1, by 0.85 eV in PBEsol. Its other charges were started only there, and on another site its levels may differ.", "Aligned by the mean electrostatic potential, HSE06's valence-band top lies 0.92 eV below r²SCAN's, and its conduction-band bottom 0.30 eV above r²SCAN's, whose gap is 2.31 eV with the supercell's settings. Unless it is said below, a deep level stays put while those edges move, so its depth changes by that edge's shift.", "At a charge of −1, it has 3 Zn at 1.90 Å and 1 Mg at 1.99 Å, where O had 1 Mg at 1.98 Å and 3 Zn at 1.98 Å. At a charge of 0, with one unpaired electron and 62% of the atoms' spin on one N, it has 3 Zn at 1.95 Å and 1 Mg at 2.10 Å, where O had 1 Mg at 1.98 Å and 3 Zn at 1.98 Å. At a charge of +1, with two unpaired electrons and 47% of the atoms' spin on one N, it has 3 Zn at 1.96 to 2.00 Å and 1 Mg at 2.21 Å, where O had 1 Mg at 1.98 Å and 3 Zn at 1.98 Å.", "These energies put the crystal 53 meV per atom above its competing phases of other formulas, so it is taken as level with them, which narrows the chemical potentials' range or fixes them.", "At a charge of −1 the defect can capture a hole from the valence-band top, which frees 2.13 eV. The atoms then move, by 1.9 amu^½ Å in mass-weighted distance, and give 0.65 eV to phonons, so the emission peaks at 1.47 eV. Of that relaxation, 0.29 eV is the correction for the cell's size, mostly for the ions' polarisation beyond it. The motion and its forces are only those within the cell. By the forces that set off that motion, the phonons' mean energy is 52 meV, and so the Huang–Rhys factor is 13. That makes the band 0.43 eV wide at half its height in the cold, and 0.50 eV at 300 K. The two states' parabolas cross 0.83 eV up, which is the classical barrier to capture without light. Any error in HSE06's gap passes into these energies. Stiff modes rule the phonons' mean energy, so the Huang–Rhys factor is a lower bound. In our tests in GaN, this method's emission peaks were 0.15 to 0.9 eV too low.", "N₂ and O₂ are taken as no richer than at 1000 K and 1 bar, and all else is at 0 K. No growth is in equilibrium with so unstable a crystal. Its own atoms' chemical potentials are on average 0.05 eV higher than those that are used, and one element's may be several times that, which would shift the formation energies, but not the levels.", "The level (+1/0) lies inside r²SCAN's own valence band, and would leave the gap if it moved with that edge to HSE06's. Each charge's spin was chosen in PBEsol, at a k-point that splits degenerate levels, so a higher one may be the true one. Only the nearest neighbours are listed, so longer bonds may be left out. HSE06 often makes so wide a gap too narrow, by a few tenths of an eV or, in the widest, by over 2 eV, so levels may lie further from one edge or both than is given, and one just inside the true gap may be missed. The edges' error also passes into the formation energies of charged states, and of those with a shallow or localised carrier.", "Another form of this crystal is 3 meV per atom lower, so this one may be unstable to a distortion that this supercell can't hold."]}, "run_times": {"this_property": ["Our DFT code, r²SCAN single point (4 atoms, 240 k-points): 5 s on 4 vCPUs (AMD EPYC).", "Our DFT code, HSE06 single point (4 atoms, 240 k-points): 8 s on 16 vCPUs (AMD EPYC).", "Our DFT code, r²SCAN single point with band energies (4 atoms, 450 k-points, bands at 4 k-points): 6 s on 4 vCPUs (AMD EPYC).", "Our DFT code, r²SCAN DFPT Γ-point phonons, permittivity and Born charges with their ground state (4 atoms, 384 k-points, further k-points of its own for the field's response): 30 s on 4 vCPUs (Intel Xeon Platinum 8488C).", "pydefect, finite-size charge corrections, 9 runs: 2 to 3 s each on 4 vCPUs, summing to 20 s.", "Its runs, timed or not, include those on the perfect crystal, and any on an element, but not those behind its hull of competing phases."]}}